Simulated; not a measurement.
{"material": "amorphous SiO₂/largely crystalline HfO₂ with an oxide layer of Po", "family": "dipole layers between amorphous silica and largely crystalline hafnia", "design": {"dopant": "Po", "codopant": null, "share": 50}, "added_cations_1e14_per_cm2": {"Po": 7.26}, "method": "Learned potentials made this structure. NEP89 quenched the two films, and PET-MAD relaxed them, and then, with every mass set to 25 u, melted the middle of the stack at 5000 K, held it at 3200 K for 4.5 ps, cooled it to 1400 K in 9 ps and then to 100 K, and relaxed it. r²SCAN at 500 eV (PAW, Γ point, dipole correction) then relaxed it for up to 12 steps, towards 0.12 eV/Å. Atoms tagged 0 stayed where the potentials put them, and those tagged 2 moved as one body. The undoped stacks' and crystalline oxides' values were calculated beforehand in the DFT code, with the same PAW files. A threshold shift is the vacuum step of a blank, which is the same stack with a layer of HfO₂, less this stack's.", "check_against_measurements": "This method missed its check: for six elements, differences between mean shifts were 0.32 V off, where 0.25 was allowed and predicting no change gives 0.44. That supports a large change's direction, and not its size. The other quantities are unchecked. No measured shift was compared for Po.", "limits": "There is no silicon channel, gate metal or fixed charge, and the layer was put at the interface by hand. The potentials have no explicit long-range electrostatics. PET-MAD's energies favour large dipoles more than r²SCAN's do, so it probably exaggerates differences between layers. The slab's free faces can set its gap. The melt's height is fixed by an assumed volume for each oxide, which the added thickness mostly repeats.", "note": "This is one small glass. Its step scatters from glass to glass by 0.6 to 1.2 V, depending on the layer, so only the mean of many is a prediction. A state's shares are as the DFT code divides it among the atoms, and another division would give other shares.", "zero_of_the_shifts": "The blank only adds HfO₂ to HfO₂, which should shift nothing, yet its vacuum step lies 0.26 ± 0.05 V from that of the stack with no layer, for an unknown cause. So the zero of these shifts is unsure by about that much, and those from the blank were mostly more negative than the measured ones.", "threshold_shift_of_all_cells_V": {"mean": -0.785, "standard_error": 0.059, "cells": 126, "mean_from_the_stack_with_no_layer": -0.517}, "r2SCAN": {"vacuum_step_hafnia_less_silica_eV": -0.238, "slab_gap_eV": 2.401, "highest_filled_state_shares": {"Si": 0.0, "O": 0.95, "Hf": 0.05, "Po": 0.0}, "lowest_empty_state_shares": {"Si": 0.01, "O": 0.48, "Hf": 0.02, "Po": 0.49}, "threshold_shift_V": -1.783, "largest_force_left_eV_per_angstrom": 0.48, "dopants": {"Po": {"effective_coordination_number": 3.8, "oxygen_bond_angstrom": 2.102, "share_of_its_oxygens_on_Si": 0.32, "share_of_its_oxygens_on_Hf": 0.6}}, "Si_O_Si_bridges": 41, "oxygens_on_one_Si": 14, "O_O_bonds": 0}, "structure_from_the_learned_potentials": {"cell_angstrom": [10.5, 10.5, 30.0], "elements": "Si O O Si O O Si O O O O O O O O O O O Si Si O Si O O O O Si Si O O Si O O Si Si O Si O Si Si O O O O Si Si O O O O O O O Si Si O O O Si Si Si O O Si O O O Si O O O Si O Hf Hf O Hf O O O Hf O O Hf O O O O O O Hf Hf Hf O O O O Hf O Hf Hf O O Hf Hf O O Hf O Hf Hf O Hf O Hf O Hf O O O O O Hf O O Hf O O O Hf O O O O O O O O O O O Hf O Hf Po Po O O Po O O Po O O O O O Po O O O O Po Po O Po O O", "tags": "110110010111001001101111011001000100010100000111100100100011011010001010111222122112212221121211222211121221122221121111221122121121211221221112111111111111111111111111", "positions_angstrom": [[7.136, 7.255, 13.677], [1.132, 4.269, 12.667], [6.627, 9.704, 5.597], [1.829, 2.821, 12.406], [9.324, 5.349, 11.855], [6.718, 4.893, 7.791], [4.509, 2.993, 8.504], [5.895, 2.91, 9.329], [7.6, 8.615, 7.889], [6.477, 0.504, 14.666], [1.0, 6.273, 10.868], [6.697, 9.043, 10.326], [5.556, 5.339, 5.454], [1.045, 4.351, 6.115], [4.231, 9.855, 10.088], [8.348, 3.036, 8.454], [1.243, 9.675, 5.728], [7.371, 4.688, 10.415], [1.306, 6.771, 14.817], [0.204, 8.68, 6.505], [3.315, 6.902, 9.832], [7.913, 10.292, 14.289], [2.899, 6.414, 14.66], [1.355, 8.842, 10.454], [4.457, 6.346, 7.574], [1.535, 0.256, 15.795], [2.139, 7.448, 10.818], [7.862, 9.688, 6.674], [9.864, 2.401, 6.418], [0.453, 5.878, 15.943], [4.021, 10.445, 8.614], [7.293, 3.114, 6.006], [2.915, 6.08, 5.481], [0.586, 2.28, 9.876], [3.371, 5.82, 8.636], [4.822, 3.277, 6.925], [7.117, 3.914, 9.035], [9.217, 9.457, 10.018], [1.555, 5.878, 6.37], [8.062, 6.003, 11.053], [3.652, 4.265, 9.054], [3.831, 10.454, 5.493], [1.917, 5.953, 7.952], [3.85, 1.557, 8.703], [6.113, 4.17, 6.452], [5.53, 9.823, 11.082], [5.137, 9.189, 12.51], [0.443, 6.636, 13.453], [8.02, 6.934, 17.16], [1.891, 1.73, 6.346], [5.171, 9.845, 7.632], [1.894, 2.474, 10.834], [8.015, 0.734, 7.163], [0.844, 2.901, 6.851], [0.388, 5.618, 12.199], [9.223, 9.119, 5.996], [2.683, 10.059, 7.778], [0.941, 3.118, 8.464], [0.263, 9.633, 9.543], [7.974, 8.56, 9.482], [2.395, 0.167, 6.292], [2.813, 10.042, 13.334], [3.404, 2.928, 12.829], [8.362, 2.306, 6.984], [0.555, 0.707, 9.455], [4.749, 7.971, 5.575], [0.517, 7.113, 6.113], [4.431, 6.442, 5.959], [8.362, 7.019, 9.844], [0.293, 8.938, 8.112], [9.827, 2.67, 10.828], [5.069, 9.499, 6.033], [0.508, 7.652, 18.613], [5.406, 2.27, 20.155], [0.935, 2.258, 20.445], [3.618, 9.167, 22.727], [4.736, 7.419, 23.015], [6.101, 0.416, 24.488], [4.227, 9.797, 18.16], [3.617, 5.672, 22.727], [4.733, 0.418, 23.013], [4.013, 9.053, 15.565], [7.884, 5.789, 19.91], [7.399, 9.161, 24.116], [3.618, 2.17, 22.725], [7.115, 3.217, 19.997], [8.869, 5.665, 22.727], [6.145, 2.162, 22.529], [8.543, 0.412, 24.538], [4.993, 2.761, 18.139], [8.992, 7.3, 18.998], [2.15, 9.166, 24.12], [2.708, 9.299, 16.995], [3.294, 3.92, 24.539], [8.908, 9.319, 18.366], [5.162, 5.648, 18.609], [8.543, 3.91, 24.537], [4.733, 3.92, 23.013], [8.548, 7.414, 24.544], [7.396, 2.161, 24.114], [2.914, 3.205, 18.013], [2.672, 8.779, 20.199], [3.149, 4.929, 16.876], [2.148, 2.168, 24.115], [3.896, 8.178, 13.766], [0.852, 3.918, 24.489], [8.87, 9.161, 22.726], [0.794, 9.099, 20.255], [8.732, 10.239, 15.669], [9.987, 7.413, 23.019], [9.983, 3.913, 23.014], [0.899, 9.157, 22.536], [7.398, 5.662, 24.116], [0.146, 0.448, 20.844], [4.63, 9.123, 20.006], [3.3, 7.42, 24.546], [1.325, 5.97, 17.884], [1.318, 8.325, 15.283], [8.116, 6.314, 14.535], [8.03, 3.805, 17.315], [6.146, 9.16, 22.532], [6.106, 7.414, 24.489], [8.783, 5.43, 16.156], [9.816, 5.409, 18.195], [6.102, 3.916, 24.487], [2.148, 5.668, 24.119], [4.951, 0.425, 20.83], [0.895, 2.162, 22.531], [4.764, 3.994, 20.882], [8.831, 3.936, 19.35], [6.146, 5.663, 22.531], [9.888, 7.714, 20.827], [0.896, 5.662, 22.533], [2.859, 7.358, 17.586], [1.793, 4.47, 19.064], [3.294, 0.419, 24.538], [8.868, 2.161, 22.723], [6.917, 0.989, 18.095], [0.856, 7.413, 24.494], [0.852, 0.418, 24.489], [6.501, 8.532, 19.164], [5.949, 5.628, 20.419], [4.95, 7.28, 20.89], [9.984, 0.412, 23.014], [4.904, 1.11, 13.391], [8.533, 2.774, 12.717], [10.127, 3.793, 20.886], [7.121, 6.713, 12.133], [4.608, 4.243, 14.139], [5.917, 0.855, 11.548], [5.594, 7.072, 14.17], [7.109, 9.511, 17.461], [5.885, 4.666, 15.904], [1.429, 2.445, 17.058], [1.001, 1.763, 13.314], [2.837, 2.144, 19.745], [8.7, 0.727, 13.18], [6.424, 2.579, 16.636], [1.218, 10.306, 18.347], [6.047, 2.967, 13.306], [7.675, 8.802, 13.684], [8.909, 3.51, 14.531], [4.65, 6.344, 16.834], [0.943, 10.22, 13.918], [10.037, 2.272, 18.918], [10.489, 0.997, 17.232], [2.805, 7.551, 12.245], [4.342, 2.574, 15.315]]}, "structure_after_r2SCAN": {"cell_angstrom": [10.5, 10.5, 30.0], "elements": "Si O O Si O O Si O O O O O O O O O O O Si Si O Si O O O O Si Si O O Si O O Si Si O Si O Si Si O O O O Si Si O O O O O O O Si Si O O O Si Si Si O O Si O O O Si O O O Si O Hf Hf O Hf O O O Hf O O Hf O O O O O O Hf Hf Hf O O O O Hf O Hf Hf O O Hf Hf O O Hf O Hf Hf O Hf O Hf O Hf O O O O O Hf O O Hf O O O Hf O O O O O O O O O O O Hf O Hf Po Po O O Po O O Po O O O O O Po O O O O Po Po O Po O O", "tags": "110110010111001001101111011001000100010100000111100100100011011010001010111222122112212221121211222211121221122221121111221122121121211221221112111111111111111111111111", "positions_angstrom": [[7.236, 7.25, 13.692], [1.274, 4.286, 12.616], [6.627, 9.704, 5.597], [1.943, 2.808, 12.438], [9.4, 5.355, 11.796], [6.718, 4.893, 7.791], [4.509, 2.993, 8.504], [5.892, 2.92, 9.343], [7.6, 8.615, 7.889], [6.868, 0.507, 14.635], [1.09, 6.284, 10.844], [6.723, 9.233, 10.316], [5.556, 5.339, 5.454], [1.045, 4.351, 6.115], [4.224, 9.872, 10.1], [8.348, 3.036, 8.454], [1.243, 9.675, 5.728], [7.421, 4.688, 10.399], [1.598, 6.791, 14.601], [0.204, 8.68, 6.505], [3.359, 6.915, 9.823], [8.226, 10.254, 14.091], [3.13, 6.32, 14.421], [1.36, 8.855, 10.435], [4.457, 6.346, 7.574], [1.715, 0.294, 15.684], [2.19, 7.492, 10.8], [7.862, 9.688, 6.674], [9.864, 2.401, 6.418], [0.849, 6.105, 15.901], [4.021, 10.445, 8.614], [7.293, 3.114, 6.006], [2.915, 6.08, 5.481], [0.717, 2.287, 9.888], [3.371, 5.82, 8.636], [4.822, 3.277, 6.925], [7.117, 3.914, 9.035], [9.23, 9.514, 9.986], [1.555, 5.878, 6.37], [8.095, 5.998, 11.064], [3.652, 4.265, 9.054], [3.831, 10.454, 5.493], [1.917, 5.953, 7.952], [3.85, 1.557, 8.703], [6.113, 4.17, 6.452], [5.503, 9.888, 11.117], [5.258, 9.157, 12.524], [0.515, 6.6, 13.414], [8.503, 7.293, 17.14], [1.891, 1.73, 6.346], [5.171, 9.845, 7.632], [2.032, 2.483, 10.846], [8.015, 0.734, 7.163], [0.844, 2.901, 6.851], [0.464, 5.594, 12.145], [9.223, 9.119, 5.996], [2.683, 10.059, 7.778], [0.941, 3.118, 8.464], [0.281, 9.652, 9.531], [7.961, 8.629, 9.492], [2.395, 0.167, 6.292], [3.005, 10.23, 13.193], [3.444, 2.796, 13.085], [8.362, 2.306, 6.984], [0.63, 0.717, 9.481], [4.749, 7.971, 5.575], [0.517, 7.113, 6.113], [4.431, 6.442, 5.959], [8.313, 7.095, 9.914], [0.293, 8.938, 8.112], [9.959, 2.716, 10.823], [5.069, 9.499, 6.033], [1.111, 7.908, 18.573], [6.023, 2.768, 20.238], [1.511, 2.823, 20.344], [4.144, 9.742, 22.651], [5.261, 7.993, 22.94], [6.626, 0.99, 24.412], [4.547, 10.385, 17.999], [4.142, 6.247, 22.652], [5.259, 0.992, 22.937], [4.315, 9.43, 15.424], [8.374, 6.125, 19.832], [7.925, 9.736, 24.041], [4.144, 2.744, 22.65], [7.85, 3.147, 19.868], [9.394, 6.239, 22.652], [6.67, 2.736, 22.454], [9.069, 0.986, 24.463], [5.651, 3.006, 18.167], [9.652, 7.578, 18.994], [2.676, 9.74, 24.045], [3.107, 9.612, 16.979], [3.82, 4.494, 24.464], [9.386, 9.526, 18.315], [5.729, 5.931, 18.541], [9.069, 4.484, 24.462], [5.259, 4.495, 22.938], [9.074, 7.988, 24.469], [7.921, 2.735, 24.038], [3.526, 3.332, 17.788], [3.13, 9.31, 20.046], [3.659, 5.218, 16.796], [2.674, 2.742, 24.04], [3.941, 8.27, 13.783], [1.378, 4.493, 24.414], [9.396, 9.736, 22.651], [1.264, 9.649, 20.21], [9.314, 10.188, 15.289], [10.513, 7.988, 22.943], [10.509, 4.487, 22.938], [1.425, 9.731, 22.461], [7.924, 6.237, 24.041], [0.67, 1.011, 20.744], [5.057, 9.696, 19.848], [3.825, 7.995, 24.471], [1.886, 6.208, 17.799], [1.867, 8.37, 14.867], [8.257, 6.347, 14.571], [8.475, 4.13, 17.196], [6.672, 9.734, 22.457], [6.632, 7.988, 24.414], [9.216, 5.776, 16.186], [10.337, 5.727, 18.129], [6.628, 4.491, 24.412], [2.673, 6.243, 24.044], [5.465, 0.925, 20.747], [1.42, 2.736, 22.456], [5.441, 4.572, 20.807], [9.336, 4.255, 19.292], [6.672, 6.238, 22.456], [10.374, 8.238, 20.754], [1.422, 6.236, 22.458], [3.399, 7.65, 17.456], [2.309, 4.625, 18.883], [3.82, 0.994, 24.462], [9.393, 2.735, 22.648], [7.78, 1.2, 17.62], [1.382, 7.987, 24.419], [1.378, 0.992, 24.413], [6.728, 8.908, 18.853], [6.432, 6.296, 20.361], [5.383, 7.89, 20.797], [10.51, 0.987, 22.939], [5.04, 1.027, 13.609], [8.598, 2.631, 12.522], [10.637, 4.308, 20.783], [7.132, 6.589, 12.201], [4.638, 4.202, 14.408], [5.755, 0.93, 11.663], [5.715, 7.195, 14.268], [7.727, 9.648, 17.229], [6.156, 4.875, 15.828], [1.974, 2.641, 16.814], [0.979, 1.775, 13.228], [3.351, 2.446, 19.576], [8.831, 0.604, 12.821], [6.933, 2.809, 16.57], [1.563, 10.636, 18.243], [6.083, 2.934, 13.596], [7.862, 8.751, 13.584], [9.165, 3.245, 14.269], [5.215, 6.602, 16.782], [1.111, 10.27, 13.819], [10.643, 2.723, 18.765], [10.922, 1.376, 17.129], [2.848, 7.712, 12.212], [4.493, 2.737, 15.789]]}, "run_times": ["melt and quench of 2 cells with the learned potential PET-MAD, 64 runs (168 atoms): 2,073 to 5,626 s each on 4 vCPUs (AMD EPYC, Intel Xeon).", "r²SCAN relaxation, 128 runs (168 atoms): 518 to 2,267 s each on 16 vCPUs (AMD EPYC, Intel Xeon).", "HSE06 single point, 4 runs (168 atoms): 678 to 897 s each on 16 vCPUs (AMD EPYC)."]}